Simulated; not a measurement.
{"formula": "Zn2FeCr3O8", "space_group": "R-3m", "property": "infrared spectrum", "method": {"name": "r²SCAN+U (U = 2.5 eV on Fe and 1 eV on Cr), from the harmonic vibrations at Γ and the Born charges, with those charges from Berry phases, and with the electronic permittivity in HSE06", "program": "dft", "known_error": "In our tests of r²SCAN on 200 measured infrared and Raman lines of 41 crystals, half of the frequencies were within 1.6% and nine in ten within 7%, soft ones worst, but no intensity was compared with a measurement; none of those tests was on a magnet."}, "notes": ["In our tests HSE06's electronic permittivity was 5% below the measured one in MnO, and 7 to 25% below PBEsol+U's in four oxides.", "By symmetry, the optical modes are 4A1g + 5Eg, seen in Raman spectra alone; 6A2u + 8Eu, seen in infrared spectra alone; and 2A1u + A2g, seen in neither.", "Only a few kinds of bond are examined in naming a mode's motion, so it may also stretch others.", "The magnetic order has less symmetry than the atoms, and the modes are averaged over its domains, so any splitting that it causes is left out.", "The lines are at their harmonic, transverse frequencies. Stability away from Γ wasn't calculated. Intensities are areas, averaged over directions and for a mole of the formula as it's written. A relative one has the largest as 100, and is null where symmetry forbids the line. Brackets give the direction of the field that is absorbed. Only the main shares of the kinetic energy are given.", "The remaining notes are on the crystal's structure and ground state.", "In our tests on oxides, the gap in r²SCAN with a U missed measured ones by 0.5 eV on average, and was about as often too wide as too narrow.", "r²SCAN+U can choose the wrong magnetic order, or give one to a crystal that really has none."], "caution": "The crystal's structure or ground state is in some doubt; see the notes after the results.", "structure": {"cell": {"a": 5.903, "c": 14.512}, "sites": [["Zn", "6c", 0, 0, 0.3755], ["Fe", "3a", 0, 0, 0], ["Cr", "9d", 0.5, 0, 0.5], ["O", "6c", 0, 0, 0.239], ["O", "18h", 0.1529, 0.8471, 0.0883]], "relaxed_in": "r²SCAN+U (U = 2.5 eV on Fe and 1 eV on Cr)", "starting_structure": "a calculated one from the Materials Project"}, "values": {"infrared_active_lines": 14, "strongest_line_cm-1": 473, "its_intensity_km_per_mol": 3808, "total_intensity_km_per_mol": 9343, "highest_polar_longitudinal_frequency_cm-1": 699, "lines": [{"frequency_cm-1": 169, "symmetry": "A2u (∥ c)", "relative_intensity": 0, "raman_active": false, "kinetic_energy": "Zn 53%, Fe 29%"}, {"frequency_cm-1": 172, "symmetry": "Eu (⊥ c)", "relative_intensity": 3, "raman_active": false, "kinetic_energy": "Fe 47%, Cr 36%"}, {"frequency_cm-1": 178, "symmetry": "A1g", "relative_intensity": null, "raman_active": true, "kinetic_energy": "Zn 96%"}, {"frequency_cm-1": 182, "symmetry": "Eu (⊥ c)", "relative_intensity": 3, "raman_active": false, "kinetic_energy": "Zn 51%, Cr 28%"}, {"frequency_cm-1": 182, "symmetry": "Eg", "relative_intensity": null, "raman_active": true, "kinetic_energy": "Zn 95%"}, {"frequency_cm-1": 202, "symmetry": "A1u", "relative_intensity": null, "raman_active": false, "kinetic_energy": "Cr 77%, O 23%"}, {"frequency_cm-1": 282, "symmetry": "Eu (⊥ c)", "relative_intensity": 2, "raman_active": false, "kinetic_energy": "Cr 72%, Fe 19%"}, {"frequency_cm-1": 329, "symmetry": "A2u (∥ c)", "relative_intensity": 21, "raman_active": false, "kinetic_energy": "Fe 39%, Cr 29%, Zn 17%"}, {"frequency_cm-1": 357, "symmetry": "Eu (⊥ c)", "relative_intensity": 3, "raman_active": false, "kinetic_energy": "Cr 59%, O 16%, Zn 15%"}, {"frequency_cm-1": 382, "symmetry": "Eg", "relative_intensity": null, "raman_active": true, "kinetic_energy": "O 100%"}, {"frequency_cm-1": 422, "symmetry": "A2u (∥ c)", "relative_intensity": 18, "raman_active": false, "kinetic_energy": "Cr 45%, O 37%, Fe 17%"}, {"frequency_cm-1": 427, "symmetry": "A2g", "relative_intensity": null, "raman_active": false, "kinetic_energy": "O 100%", "motion": "stretches Cr–O"}, {"frequency_cm-1": 434, "symmetry": "Eu (⊥ c)", "relative_intensity": 22, "raman_active": false, "kinetic_energy": "O 78%, Cr 19%", "motion": "stretches Cr–O"}, {"frequency_cm-1": 442, "symmetry": "Eg", "relative_intensity": null, "raman_active": true, "kinetic_energy": "O 100%", "motion": "stretches Cr–O"}, {"frequency_cm-1": 448, "symmetry": "A1u", "relative_intensity": null, "raman_active": false, "kinetic_energy": "O 77%, Cr 23%", "motion": "stretches Cr–O"}, {"frequency_cm-1": 468, "symmetry": "A2u (∥ c)", "relative_intensity": 25, "raman_active": false, "kinetic_energy": "Cr 60%, O 39%", "motion": "stretches Cr–O"}, {"frequency_cm-1": 473, "symmetry": "Eu (⊥ c)", "relative_intensity": 100, "raman_active": false, "kinetic_energy": "O 68%, Cr 31%", "motion": "stretches Cr–O"}, {"frequency_cm-1": 490, "symmetry": "Eu (⊥ c)", "relative_intensity": 5, "raman_active": false, "kinetic_energy": "O 96%", "motion": "stretches Cr–O"}, {"frequency_cm-1": 494, "symmetry": "A1g", "relative_intensity": null, "raman_active": true, "kinetic_energy": "O 97%", "motion": "stretches Cr–O and Zn–O"}, {"frequency_cm-1": 494, "symmetry": "Eg", "relative_intensity": null, "raman_active": true, "kinetic_energy": "O 96%", "motion": "stretches Cr–O and Zn–O"}, {"frequency_cm-1": 584, "symmetry": "Eu (⊥ c)", "relative_intensity": 26, "raman_active": false, "kinetic_energy": "O 78%, Cr 18%", "motion": "stretches Cr–O and Zn–O"}, {"frequency_cm-1": 587, "symmetry": "A1g", "relative_intensity": null, "raman_active": true, "kinetic_energy": "O 99%"}, {"frequency_cm-1": 595, "symmetry": "A2u (∥ c)", "relative_intensity": 18, "raman_active": false, "kinetic_energy": "O 77%, Cr 22%", "motion": "stretches Cr–O and Zn–O"}, {"frequency_cm-1": 599, "symmetry": "Eg", "relative_intensity": null, "raman_active": true, "kinetic_energy": "O 99%", "motion": "stretches Cr–O"}, {"frequency_cm-1": 650, "symmetry": "A2u (∥ c)", "relative_intensity": 0, "raman_active": false, "kinetic_energy": "O 93%", "motion": "stretches Zn–O and Cr–O"}, {"frequency_cm-1": 681, "symmetry": "A1g", "relative_intensity": null, "raman_active": true, "kinetic_energy": "O 100%", "motion": "stretches Zn–O"}]}, "ground_state": {"method": "r²SCAN+U", "program": "dft", "energy_above_hull_meV_per_atom": 1, "magnetic_order": "antiferromagnetic"}, "notes_on_the_results": {"notes": ["The Born charges, as means over directions and each element's atoms, are 2.33 for Zn, 3.59 for Fe, 2.91 for Cr and −2.12 for O. A line's dipole needn't follow from the mean Born charges, since their principal values run from 2.91 to 4.95 for Fe and from 2.27 to 4.05 for Cr.", "The remaining notes are on the crystal's structure and ground state.", "In its magnetic order, a distortion strains the crystal by up to 0.2% and shifts atoms by up to 0.01 Å, which is averaged out in the structure that is given."]}, "run_times": {"this_property": ["r²SCAN+U finite-difference Γ-point phonons with their ground state (28 atoms, 60 k-points, spin-polarised): 14 min on 16 vCPUs (AMD EPYC).", "r²SCAN+U single point with Berry-phase polarisation, 43 runs (28 atoms, 100 k-points, spin-polarised): 18 s to 2.1 min each on 16 vCPUs, summing to 38 min.", "HSE06 single point (28 atoms, 18 k-points, spin-polarised): 32 s on 16 vCPUs (AMD EPYC).", "HSE06 DFPT permittivity and Born charges with their ground state (28 atoms, 18 k-points, further k-points of its own for the field's response, spin-polarised): 5.3 min on 32 vCPUs (Intel Xeon).", "Together these used 17 vCPU-hours."]}}